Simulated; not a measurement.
{"subject": "A step of wet etching: the Si–Ge bond of Si(GeH₃)(OH)₂–GeH₃, attacked in water by HF, with 2 further water molecules", "context": "The cluster is a free molecule that stands for one site of SiGe, with no lattice to hold it. The etchant is met in dilute HF. Clusters and etchants are crossed systematically, so this needn't be a workable etch, and one step's rate isn't a film's etch rate.", "cluster_smiles": "O[Si:1](O)([GeH3])[GeH3:2]", "etchant_smiles": "[FH:3]", "numbered_atoms": "1 is the centre, 2 leaves it, and 3 or an atom like it attacks. Protons on N, O, S and halogens are free to move, so the names are of the starting forms.", "total_charge": 0, "method": {"search": "A learned potential (OrbMol-v2), with a correction for the solvent that we fitted to DFT, searched at random for the complexes, intermediates and saddles, with protons passing directly or by way of the other molecules. It kept only paths on which the named etchant breaks the named bond, though a water may bind the centre too, and which leave the cluster's other bonds whole. So an attack by another of the molecules, on another bond or on a capping group may be faster. Most of that search ran on a quicker network that we taught to copy the potential, which then refined the lowest. All structures are closed shells, so no path by way of radicals, or of the solid's own electrons and holes, was searched.", "structures_and_vibrations": "B3LYP-D4 in PySCF, in a C-PCM continuum of water with SMD's radii (but at least 2 Å for metals), then converged the lowest candidates, followed each saddle downhill to both its ends by relaxations in short steps, and gave the vibrations, by differences of its forces. Its basis is def2-SVP on H to F, and def2-TZVP on heavier atoms without the main groups' f functions, with diffuse functions on N, chalcogens and halogens. Every structure, vibration and energy here is from DFT or beyond. ", "energies": "Final energies are single points by PySCF, in the def2-TZVPD basis with density fitting, in SMD's continuum of water at 25 °C, with SMD18's radii for Br and I and at least 2 Å for each metal. Elements past Kr have def2's scalar-relativistic core potentials, and there is no other relativity, no spin–orbit coupling and no counterpoise correction. The second continuum is C-PCM, with 1.2 times the van der Waals radii (1.32 Å for H, and at least 2.4 Å for metals) and no surface tensions. The values in a vacuum are on the same structures. There most ions with two or more negative charges don't bind their last electrons, which only the basis holds in. CCSD(T) is a composite estimate of its basis limit in a vacuum, with ωB97M-V's solvation energy added: Hartree–Fock in quadruple zeta, MP2's correlation extrapolated from triple and quadruple zeta (both by PySCF), and Psi4's DLPNO-CCSD(T) less its local MP2 in triple zeta, with its normal cut-offs, but for a tight one on pairs and looser ones on triples. The bases are jun-cc-pV(n+d)Z for H, B to F and Al to Cl, cc-pwCVnZ for the d block, and aug-cc-pwCVnZ less its highest diffuse shell for the heavier p block, with core potentials from Cu on. The d block's outer cores and the heavier p block's d shells are correlated, and other cores are frozen. On 14 small reactions of ours, the local approximation was 0.014 eV (0.6% of their mean size) from canonical CCSD(T) on average, and at most 0.04 eV (3%), and bound every complex a little too weakly.", "charges_and_bond_orders": "Charges, Wiberg's bond orders (both in intrinsic atomic orbitals) and frontier levels are ωB97M-V's in SMD. Atoms are numbered by their lines in that point's own structure, and angles are in degrees.", "free_energies": "A free energy adds to each method's energy the zero-point and thermal terms of a rigid rotor and harmonic oscillator, with Grimme's free-rotor entropy for soft modes, at 1 mol/L. Each state is the lowest arrangement that was found for it, with no symmetry number or entropy of conformers, so values are for one bond. Changes of conformer and of hydrogen bonds, the moves of protons away from an intermediate's centre or within the reactants' and products' complexes, and a metal's uptake of water are all taken to be fast.", "barriers_and_rates": "The barrier is the largest rise in free energy along the path, from the separate reactants, their complex, or any intermediate that is reached before that rise's top. B3LYP-D4, with estimated thermal terms, judges which minima off the path are so reached. But where such a minimum seemed deep enough to raise the barrier, and its way in lay within about 30 kJ/mol of that top, ωB97M-V at 25 °C settles it for all methods. Every method's barrier is along the path that is lowest by ωB97M-V, which needn't be its own lowest. Rates are Eyring's, with no tunnelling or recrossing. The continuum is that of pure water at 25 °C at every temperature, which is a rough stand-in for a hot or concentrated bath, and its own entropy is counted in the energy. Bringing molecules together costs a gas's entropy here, so a barrier from the separate reactants probably grows too fast with temperature, by roughly 15 kJ/mol in 100 K, and these rates give no reliable activation energy."}, "known_errors": "These calculations missed their check against measurements, in every method. On 31 measured rates of molecules in water, ωB97M-V's barriers are 13 kJ/mol (17%) off on average, which is over a hundredfold in rate. It orders 49 of 53 clearly different pairs of molecules' rates rightly, but its differences are about as far off as the measured ones are large. Against 19 etch rates of Si, Ge and their compounds, each taken as one site's barrier, it's 27 kJ/mol (30%) off, and orders only 16 of 21 clear pairs rightly, so it doesn't predict selectivities. Its 22 activation energies are 30 kJ/mol (51%) too low on average. No molecule tested an oxidation, fluoride's attack on Si, or any bond of Si or Ge but Si–O, and nothing tested HfO₂, ZrO₂, a low-k film or any III–V compound but AlN. For bonds of Ge, ωB97M-V rightly makes SiGe slower than Si in TMAH, but with a barrier 40 kJ/mol (46%) too high. That of Ge in H₂O₂ is 57 (83%) too high, which wrongly makes it slower than Si there, though it really etches far faster. In our own tests, three new searches in place of the one, with an earlier and less thorough way of following them up, moved 102 barriers by 4 kJ/mol (6%) on average, 13 of them by over 10, and by at most 26. Converging and vibrating the structures again in a triple-zeta basis on every atom moved 21 smaller cases' barriers by 1.2 kJ/mol (1.4%) on average, and by at most 4. The forces leave out the grid's response. Adding it, on a finer grid, moved 34 structures' free energies by 0.3 kJ/mol on average (0.4% of a typical barrier), and by at most 3.", "separate_reactants": {"about": "The zero of every level is the cluster alone at 1 mol/L, and the etchant together with its waters at 1 mol/L, each in the continuum.", "cluster": {"centre": "Si2", "centre's_charge": 1.14, "centre's_neighbours": [{"atoms": "Si2–Ge5", "group": "GeH₃, which leaves", "length_ang": 2.399, "bond_order": 0.91, "charge": 0.15}, {"atoms": "Si2–O1", "group": "OH", "length_ang": 1.664, "bond_order": 0.75, "charge": -0.91, "hydrogen_bonds_accepted": 0, "angle_from_the_leaving_atom": 110}, {"atoms": "Si2–O3", "group": "OH", "length_ang": 1.664, "bond_order": 0.75, "charge": -0.91, "hydrogen_bonds_accepted": 0, "angle_from_the_leaving_atom": 110}, {"atoms": "Si2–Ge4", "group": "GeH₃", "length_ang": 2.386, "bond_order": 0.94, "charge": 0.19, "angle_from_the_leaving_atom": 115}], "highest_filled_eV": -9.09, "lowest_empty_eV": 0.843}, "etchant_with_its_waters": {"molecules": "HF + 2 H₂O", "highest_filled_eV": -11.916}}, "mechanism": "associative: the centre takes a new group, and the bond breaks afterwards", "lowest_path_found": [{"point": "the reactants' complex", "molecules": "Ge₂SiH₈O₂ + HF + 2 H₂O", "free_energy_at_25_C_kJ_per_mol": {"ωB97M-V": 20.8, "PBE0-D3(BJ)": 15.3, "r²SCAN-D4": 13.2, "LC-ωPBE-D3(BJ)": 21.2, "ωB97M-V in C-PCM": 23.2}, "energy_without_thermal_terms_by_ωB97M-V_kJ_per_mol": -35.6, "centre": "Si2", "centre's_charge": 1.13, "centre's_neighbours": [{"atoms": "Si2–Ge5", "group": "GeH₃, which leaves", "length_ang": 2.393, "bond_order": 0.93, "charge": 0.18}, {"atoms": "Si2–O1", "group": "OH", "length_ang": 1.651, "bond_order": 0.78, "charge": -0.92, "hydrogen_bonds_accepted": 0, "angle_from_the_leaving_atom": 106}, {"atoms": "Si2–O3", "group": "OH", "length_ang": 1.676, "bond_order": 0.72, "charge": -0.87, "hydrogen_bonds_accepted": 1, "angle_from_the_leaving_atom": 110}, {"atoms": "Si2–Ge4", "group": "GeH₃", "length_ang": 2.397, "bond_order": 0.92, "charge": 0.17, "angle_from_the_leaving_atom": 114}]}, {"point": "saddle 1", "what": "Between the two ends of its descents, Si2–F6 forms, H17 moves from F6 to O7 and H19 moves from O7 to O8.", "unstable_mode_per_cm": "463i", "that_mode_mostly_changes": ["O8–H19", "O7–H19"], "free_energy_at_25_C_kJ_per_mol": {"ωB97M-V": 59.6, "PBE0-D3(BJ)": 60.6, "r²SCAN-D4": 49.2, "LC-ωPBE-D3(BJ)": 65.0, "ωB97M-V in C-PCM": 69.5}, "energy_without_thermal_terms_by_ωB97M-V_kJ_per_mol": -1.2, "centre": "Si2", "centre's_charge": 1.21, "centre's_neighbours": [{"atoms": "Si2–Ge5", "group": "GeH₃, which leaves", "length_ang": 2.398, "bond_order": 0.9, "charge": 0.15}, {"atoms": "Si2–O1", "group": "OH", "length_ang": 1.716, "bond_order": 0.65, "charge": -0.85, "hydrogen_bonds_accepted": 1, "angle_from_the_leaving_atom": 118}, {"atoms": "Si2–O3", "group": "OH", "length_ang": 1.749, "bond_order": 0.61, "charge": -0.95, "hydrogen_bonds_accepted": 0, "angle_from_the_leaving_atom": 93}, {"atoms": "Si2–Ge4", "group": "GeH₃", "length_ang": 2.406, "bond_order": 0.89, "charge": 0.13, "angle_from_the_leaving_atom": 124}, {"atoms": "Si2–F6", "group": "F", "length_ang": 1.89, "bond_order": 0.34, "charge": -0.63, "hydrogen_bonds_accepted": 1, "angle_from_the_leaving_atom": 84}], "other_changing_bonds": [{"atoms": "F6–H17", "length_ang": 1.534, "bond_order": 0.14}, {"atoms": "O7–H19", "length_ang": 1.191, "bond_order": 0.43}, {"atoms": "O8–H19", "length_ang": 1.228, "bond_order": 0.4}]}, {"point": "intermediate 1", "what": "an adduct", "molecules": "Ge₂SiH₈O₂F⁻ + H₃O⁺ + H₂O", "free_energy_at_25_C_kJ_per_mol": {"ωB97M-V": 53.6, "PBE0-D3(BJ)": 53.6, "r²SCAN-D4": 42.8, "LC-ωPBE-D3(BJ)": 58.2, "ωB97M-V in C-PCM": 59.4}, "energy_without_thermal_terms_by_ωB97M-V_kJ_per_mol": -10.8, "centre": "Si2", "centre's_charge": 1.23, "centre's_neighbours": [{"atoms": "Si2–Ge5", "group": "GeH₃, which leaves", "length_ang": 2.407, "bond_order": 0.89, "charge": 0.13}, {"atoms": "Si2–O1", "group": "OH", "length_ang": 1.73, "bond_order": 0.63, "charge": -0.83, "hydrogen_bonds_accepted": 1, "angle_from_the_leaving_atom": 117}, {"atoms": "Si2–O3", "group": "OH", "length_ang": 1.782, "bond_order": 0.55, "charge": -0.89, "hydrogen_bonds_accepted": 1, "angle_from_the_leaving_atom": 95}, {"atoms": "Si2–Ge4", "group": "GeH₃", "length_ang": 2.403, "bond_order": 0.89, "charge": 0.13, "angle_from_the_leaving_atom": 124}, {"atoms": "Si2–F6", "group": "F", "length_ang": 1.787, "bond_order": 0.42, "charge": -0.67, "hydrogen_bonds_accepted": 0, "angle_from_the_leaving_atom": 88}]}, {"point": "saddle 2", "what": "Between the two ends of its descents, Si2–Ge5 breaks.", "unstable_mode_per_cm": "75i", "that_mode_mostly_changes": ["Si2–Ge5"], "free_energy_at_25_C_kJ_per_mol": {"ωB97M-V": 63.9, "PBE0-D3(BJ)": 68.0, "r²SCAN-D4": 56.7, "LC-ωPBE-D3(BJ)": 86.8, "ωB97M-V in C-PCM": 75.4}, "energy_without_thermal_terms_by_ωB97M-V_kJ_per_mol": 3.6, "centre": "Si2", "centre's_charge": 1.52, "centre's_neighbours": [{"atoms": "Si2–Ge5", "group": "GeH₃, which leaves", "length_ang": 3.283, "bond_order": 0.2, "charge": -0.37}, {"atoms": "Si2–O1", "group": "OH", "length_ang": 1.676, "bond_order": 0.69, "charge": -0.85, "hydrogen_bonds_accepted": 1, "angle_from_the_leaving_atom": 80}, {"atoms": "Si2–O3", "group": "OH", "length_ang": 1.662, "bond_order": 0.72, "charge": -0.87, "hydrogen_bonds_accepted": 1, "angle_from_the_leaving_atom": 80}, {"atoms": "Si2–Ge4", "group": "GeH₃", "length_ang": 2.373, "bond_order": 0.92, "charge": 0.19, "angle_from_the_leaving_atom": 80}, {"atoms": "Si2–F6", "group": "F", "length_ang": 1.639, "bond_order": 0.58, "charge": -0.6, "hydrogen_bonds_accepted": 0, "angle_from_the_leaving_atom": 174}]}, {"point": "intermediate 2", "what": "an intermediate with the bond broken and a new group on the centre", "molecules": "GeSiH₅O₂F + GeH₃⁻ + H₃O⁺ + H₂O", "free_energy_at_25_C_kJ_per_mol": {"ωB97M-V": 54.9, "PBE0-D3(BJ)": 57.9, "r²SCAN-D4": 44.2, "LC-ωPBE-D3(BJ)": 79.6, "ωB97M-V in C-PCM": 68.1}, "energy_without_thermal_terms_by_ωB97M-V_kJ_per_mol": -3.7, "centre": "Si2", "centre's_charge": 1.6, "centre's_neighbours": [{"atoms": "Si2–Ge5", "group": "GeH₃, which leaves", "length_ang": 4.236, "bond_order": 0, "charge": -0.33}, {"atoms": "Si2–O1", "group": "OH", "length_ang": 1.662, "bond_order": 0.7, "charge": -0.87, "hydrogen_bonds_accepted": 1, "angle_from_the_leaving_atom": 77}, {"atoms": "Si2–O3", "group": "OH", "length_ang": 1.626, "bond_order": 0.81, "charge": -0.9, "hydrogen_bonds_accepted": 1, "angle_from_the_leaving_atom": 44}, {"atoms": "Si2–Ge4", "group": "GeH₃", "length_ang": 2.376, "bond_order": 0.92, "charge": 0.18, "angle_from_the_leaving_atom": 156}, {"atoms": "Si2–F6", "group": "F", "length_ang": 1.624, "bond_order": 0.61, "charge": -0.59, "hydrogen_bonds_accepted": 0, "angle_from_the_leaving_atom": 87}]}, {"point": "saddle 3", "what": "Between the two ends of its descents, H10 moves from O3 to Ge5 and H17 moves from O8 to O3.", "unstable_mode_per_cm": "768i", "that_mode_mostly_changes": ["O3–H10", "Ge5–H10"], "free_energy_at_25_C_kJ_per_mol": {"ωB97M-V": 49.2, "PBE0-D3(BJ)": 47.6, "r²SCAN-D4": 30.2, "LC-ωPBE-D3(BJ)": 65.7, "ωB97M-V in C-PCM": 55.4}, "energy_without_thermal_terms_by_ωB97M-V_kJ_per_mol": 5.4, "note": "By ωB97M-V, with the thermal terms, it lies under a neighbouring minimum, and so is no barrier from that side.", "centre": "Si2", "centre's_charge": 1.61, "centre's_neighbours": [{"atoms": "Si2–Ge5", "group": "GeH₃, which leaves", "length_ang": 4.134, "bond_order": 0, "charge": -0.22}, {"atoms": "Si2–O1", "group": "OH", "length_ang": 1.654, "bond_order": 0.73, "charge": -0.88, "hydrogen_bonds_accepted": 1, "angle_from_the_leaving_atom": 134}, {"atoms": "Si2–O3", "group": "OH", "length_ang": 1.622, "bond_order": 0.81, "charge": -0.91, "hydrogen_bonds_accepted": 1, "angle_from_the_leaving_atom": 41}, {"atoms": "Si2–Ge4", "group": "GeH₃", "length_ang": 2.379, "bond_order": 0.91, "charge": 0.15, "angle_from_the_leaving_atom": 74}, {"atoms": "Si2–F6", "group": "F", "length_ang": 1.63, "bond_order": 0.6, "charge": -0.59, "hydrogen_bonds_accepted": 0, "angle_from_the_leaving_atom": 115}], "other_changing_bonds": [{"atoms": "O3–H10", "length_ang": 1.158, "bond_order": 0.46}, {"atoms": "O3–H17", "length_ang": 1.451, "bond_order": 0.23}, {"atoms": "Ge5–H10", "length_ang": 1.944, "bond_order": 0.44}, {"atoms": "O8–H17", "length_ang": 1.054, "bond_order": 0.6}]}, {"point": "the products' complex", "molecules": "GeSiH₅O₂F + GeH₄ + 2 H₂O", "free_energy_at_25_C_kJ_per_mol": {"ωB97M-V": -98.5, "PBE0-D3(BJ)": -79.8, "r²SCAN-D4": -95.1, "LC-ωPBE-D3(BJ)": -86.7, "ωB97M-V in C-PCM": -94.5}, "energy_without_thermal_terms_by_ωB97M-V_kJ_per_mol": -149.5, "centre": "Si2", "centre's_charge": 1.61, "centre's_neighbours": [{"atoms": "Si2–Ge5", "group": "GeH₄, which leaves", "length_ang": 4.205, "bond_order": 0, "charge": 0.38}, {"atoms": "Si2–O1", "group": "OH", "length_ang": 1.625, "bond_order": 0.81, "charge": -0.93, "hydrogen_bonds_accepted": 0}, {"atoms": "Si2–O3", "group": "OH", "length_ang": 1.631, "bond_order": 0.78, "charge": -0.93, "hydrogen_bonds_accepted": 0}, {"atoms": "Si2–Ge4", "group": "GeH₃", "length_ang": 2.378, "bond_order": 0.91, "charge": 0.14}, {"atoms": "Si2–F6", "group": "F", "length_ang": 1.633, "bond_order": 0.59, "charge": -0.6, "hydrogen_bonds_accepted": 0}]}], "barrier": {"at_25_C_kJ_per_mol": {"ωB97M-V": 63.9, "PBE0-D3(BJ)": 68.0, "r²SCAN-D4": 56.7, "LC-ωPBE-D3(BJ)": 86.8, "ωB97M-V in C-PCM": 75.4}, "range_over_the_methods_kJ_per_mol": 30.1, "that_range_as_percent_of_ωB97M-V's_barrier": 47, "by_ωB97M-V_it_runs": "from the separate reactants to saddle 2", "its_parts_by_ωB97M-V_kJ_per_mol": {"energy_in_a_vacuum": 29.8, "the_continuum": -26.3, "zero_point_energy": 7.9, "thermal_enthalpy": -3.1, "minus_T_times_entropy": 55.6}, "the_same_rise_by_the_structures'_B3LYP-D4_kJ_per_mol": 80.7}, "rates": [{"celsius": 25, "barrier_by_ωB97M-V_kJ_per_mol": 63.9, "log10_of_the_rate_per_second_with_1_mol_per_L_of_etchant": {"ωB97M-V": 1.6, "PBE0-D3(BJ)": 0.9, "r²SCAN-D4": 2.9, "LC-ωPBE-D3(BJ)": -2.4, "ωB97M-V in C-PCM": -0.4}, "log10_of_the_dilute_rate_constant_from_the_separate_reactants_by_ωB97M-V_L_per_mol_s": 1.6}, {"celsius": 80, "barrier_by_ωB97M-V_kJ_per_mol": 74.6, "log10_of_the_rate_per_second_with_1_mol_per_L_of_etchant": {"ωB97M-V": 1.8, "PBE0-D3(BJ)": 1.2, "r²SCAN-D4": 2.9, "LC-ωPBE-D3(BJ)": -1.5, "ωB97M-V in C-PCM": 0.1}}], "another_path": {"mechanism": "associative: the centre takes a new group, and the bond breaks afterwards", "points": ["the reactants' complex", "saddle 1", "intermediate 1", {"point": "saddle 4", "what": "Between the two ends of its descents, H19 moves from O7 to O1.", "unstable_mode_per_cm": "401i", "that_mode_mostly_changes": ["O7–H19", "O1–H19"], "free_energy_at_25_C_kJ_per_mol": {"ωB97M-V": 51.4, "PBE0-D3(BJ)": 52.0, "r²SCAN-D4": 41.7, "LC-ωPBE-D3(BJ)": 55.3, "ωB97M-V in C-PCM": 54.3}, "energy_without_thermal_terms_by_ωB97M-V_kJ_per_mol": -8.8, "note": "By ωB97M-V, with the thermal terms, it lies under a neighbouring minimum, and so is no barrier from that side.", "centre": "Si2", "centre's_charge": 1.21, "centre's_neighbours": [{"atoms": "Si2–Ge5", "group": "GeH₃, which leaves", "length_ang": 2.404, "bond_order": 0.9, "charge": 0.15}, {"atoms": "Si2–O1", "group": "OH₂", "length_ang": 1.775, "bond_order": 0.55, "charge": -0.74, "hydrogen_bonds_accepted": 0, "angle_from_the_leaving_atom": 116}, {"atoms": "Si2–O3", "group": "OH", "length_ang": 1.761, "bond_order": 0.58, "charge": -0.9, "hydrogen_bonds_accepted": 1, "angle_from_the_leaving_atom": 96}, {"atoms": "Si2–Ge4", "group": "GeH₃", "length_ang": 2.399, "bond_order": 0.9, "charge": 0.15, "angle_from_the_leaving_atom": 126}, {"atoms": "Si2–F6", "group": "F", "length_ang": 1.775, "bond_order": 0.43, "charge": -0.67, "hydrogen_bonds_accepted": 0, "angle_from_the_leaving_atom": 88}], "other_changing_bonds": [{"atoms": "O1–H19", "length_ang": 1.168, "bond_order": 0.45}, {"atoms": "O7–H19", "length_ang": 1.251, "bond_order": 0.38}]}, {"point": "intermediate 3", "what": "an adduct", "molecules": "Ge₂SiH₉O₂F + 2 H₂O", "free_energy_at_25_C_kJ_per_mol": {"ωB97M-V": 21.8, "PBE0-D3(BJ)": 28.6, "r²SCAN-D4": 23.5, "LC-ωPBE-D3(BJ)": 28.4, "ωB97M-V in C-PCM": 30.3}, "energy_without_thermal_terms_by_ωB97M-V_kJ_per_mol": -39.4, "centre": "Si2", "centre's_charge": 1.19, "centre's_neighbours": [{"atoms": "Si2–Ge5", "group": "GeH₃, which leaves", "length_ang": 2.399, "bond_order": 0.91, "charge": 0.16}, {"atoms": "Si2–O1", "group": "OH", "length_ang": 1.675, "bond_order": 0.73, "charge": -0.91, "hydrogen_bonds_accepted": 0, "angle_from_the_leaving_atom": 117}, {"atoms": "Si2–O3", "group": "OH₂", "length_ang": 2.15, "bond_order": 0.26, "charge": -0.73, "hydrogen_bonds_accepted": 0, "angle_from_the_leaving_atom": 89}, {"atoms": "Si2–Ge4", "group": "GeH₃", "length_ang": 2.397, "bond_order": 0.91, "charge": 0.16, "angle_from_the_leaving_atom": 123}, {"atoms": "Si2–F6", "group": "F", "length_ang": 1.709, "bond_order": 0.5, "charge": -0.64, "hydrogen_bonds_accepted": 0, "angle_from_the_leaving_atom": 94}], "imaginary_modes_counted_as_real_per_cm": ["48i"]}, {"point": "saddle 5", "what": "Between the two ends of its descents, Si2–Ge5 breaks and H21 moves from O3 to O8.", "unstable_mode_per_cm": "65i", "that_mode_mostly_changes": ["Si2–Ge5"], "free_energy_at_25_C_kJ_per_mol": {"ωB97M-V": 69.9, "PBE0-D3(BJ)": 72.9, "r²SCAN-D4": 62.0, "LC-ωPBE-D3(BJ)": 91.4, "ωB97M-V in C-PCM": 77.9}, "energy_without_thermal_terms_by_ωB97M-V_kJ_per_mol": 20.3, "centre": "Si2", "centre's_charge": 1.54, "centre's_neighbours": [{"atoms": "Si2–Ge5", "group": "GeH₃, which leaves", "length_ang": 3.334, "bond_order": 0.19, "charge": -0.34}, {"atoms": "Si2–O1", "group": "OH", "length_ang": 1.642, "bond_order": 0.77, "charge": -0.9, "hydrogen_bonds_accepted": 0, "angle_from_the_leaving_atom": 79}, {"atoms": "Si2–O3", "group": "OH₂", "length_ang": 1.7, "bond_order": 0.61, "charge": -0.75, "hydrogen_bonds_accepted": 0, "angle_from_the_leaving_atom": 84}, {"atoms": "Si2–Ge4", "group": "GeH₃", "length_ang": 2.372, "bond_order": 0.93, "charge": 0.18, "angle_from_the_leaving_atom": 77}, {"atoms": "Si2–F6", "group": "F", "length_ang": 1.638, "bond_order": 0.58, "charge": -0.6, "hydrogen_bonds_accepted": 0, "angle_from_the_leaving_atom": 177}], "other_changing_bonds": [{"atoms": "O3–H21", "length_ang": 1.072, "bond_order": 0.56}, {"atoms": "O8–H21", "length_ang": 1.403, "bond_order": 0.26}]}, "intermediate 2", "saddle 3", "the products' complex"], "barrier_at_25_C_kJ_per_mol": {"ωB97M-V": 69.9, "PBE0-D3(BJ)": 72.9, "r²SCAN-D4": 62.0, "LC-ωPBE-D3(BJ)": 91.4, "ωB97M-V in C-PCM": 77.9}}, "net_reaction": {"about": "That bond's reaction with the neutral reagent, between separate molecules in the continuum with no explicit water, each at 1 mol/L but for water, which is pure. Against eight measured equilibria, ωB97M-V's net reactions are 28 kJ/mol (109%) too favourable for the four in which HF replaces a borate's OH, and 6 (47%) off on average for the rest. Against the NBS tables (Wagman et al., J. Phys. Chem. Ref. Data 11, Suppl. 2, 1982), ωB97M-V in SMD hydrates a lone HF 14 kJ/mol (43%) too weakly, and a water 4 kJ/mol (16%) too strongly, which by itself makes the side with HF too high.", "smiles": "F + O[Si](O)([GeH3])[GeH3] >> O[Si](O)(F)[GeH3] + [GeH4]", "free_energy_at_25_C_kJ_per_mol": {"ωB97M-V": -146.1, "PBE0-D3(BJ)": -128.3, "r²SCAN-D4": -145.7, "LC-ωPBE-D3(BJ)": -135.7, "CCSD(T)": -141.7, "ωB97M-V in C-PCM": -146.4}, "energy_without_thermal_terms_by_ωB97M-V_kJ_per_mol": -138.9}, "other_saddles_or_held_points": {"about": "These are the structures' own B3LYP-D4 energies, with no thermal terms, above the reactants' complex. None is on the paths above.", "list": [{"between": ["intermediate 1", "a side reaction's product"], "is_a_saddle": true, "energy_kJ_per_mol": 38.9, "changing_bonds_ang": ["O–H 1.57", "O–H 1.15", "O–H 1.28", "O–H 1.02"]}, {"between": ["the reactants' complex", "intermediate 3"], "is_a_saddle": true, "energy_kJ_per_mol": 69.0, "changing_bonds_ang": ["Si–F 2.46", "O–H 1.10", "F–H 1.43", "O–H 1.04", "O–H 1.35"]}, {"between": ["the products' complex", "intermediate 3"], "is_a_saddle": true, "energy_kJ_per_mol": 78.8, "changing_bonds_ang": ["Si–Ge 3.37", "O–H 1.07", "Ge–H 2.71", "O–H 1.41"]}]}, "starts_in_the_search": 9443, "series": ["Si–GeH₃, with OH or GeH₃ on the centre, in which what changes is the number of GeH₃ groups on the centre", "Si(GeH₃)–GeH₃, with H or OH on the centre, in which what changes is the number of OH groups on the centre", "Si(GeH₃)–GeH₃, with OH or F on the centre, in which what changes is the number of F groups on the centre", "M(OH)₂ with two M′H₃ groups, one of which leaves, in which what changes is the elements M and M′", "Si(GeH₃)(OH)₂–GeH₃ with each etchant"], "structures_ang": {"the separate cluster": ["O -1.335 -1.035 1.150", "Si -0.541 0.064 0.185", "O -1.574 1.255 -0.349", "Ge 1.015 1.164 1.622", "Ge 0.428 -1.064 -1.697", "H -1.884 -1.717 0.731", "H -2.167 1.060 -1.092", "H 0.290 1.842 2.804", "H 2.030 0.153 2.190", "H 1.793 2.245 0.845", "H 1.190 -0.071 -2.600", "H 1.421 -2.152 -1.238", "H -0.665 -1.744 -2.552"], "the reactants' complex": ["O 2.001 0.033 -0.314", "Si 0.554 0.593 -0.877", "O -0.400 -0.667 -1.436", "Ge -0.771 1.588 0.854", "Ge 1.091 2.084 -2.670", "F 1.948 -1.636 1.793", "O -0.284 -2.127 2.499", "O -1.848 -2.172 0.355", "H 2.003 -0.566 0.469", "H -0.107 -1.168 -2.215", "H -0.718 0.776 2.164", "H -0.252 3.009 1.158", "H -2.247 1.705 0.417", "H -0.192 2.733 -3.228", "H 2.028 3.210 -2.187", "H 1.791 1.333 -3.824", "H 0.973 -1.843 2.101", "H -0.898 -2.130 1.704", "H -0.596 -1.400 3.063", "H -1.385 -1.638 -0.332", "H -2.691 -1.716 0.504"], "saddle 1": ["O 1.266 0.936 -0.040", "Si 0.746 -0.699 -0.072", "O 2.041 -1.268 -1.101", "Ge -1.068 -1.185 -1.576", "Ge 1.392 -2.136 1.735", "F -0.601 -0.136 1.128", "O -2.151 1.827 0.740", "O -0.314 2.991 -0.296", "H 2.096 1.057 -0.528", "H 1.989 -0.996 -2.030", "H -1.842 -2.456 -1.142", "H -2.127 -0.056 -1.647", "H -0.610 -1.448 -3.036", "H 1.615 -1.344 3.049", "H 0.284 -3.171 2.058", "H 2.686 -2.954 1.491", "H -1.637 0.978 0.933", "H -2.826 1.596 0.078", "H -1.308 2.486 0.217", "H 0.371 2.247 -0.209", "H 0.000 3.731 0.250"], "intermediate 1": ["O -0.972 0.431 1.213", "Si 0.502 0.714 0.351", "O 0.684 -1.028 0.020", "Ge 0.368 1.197 -1.999", "Ge 2.522 0.878 1.649", "F 0.255 2.461 0.636", "O -2.736 -1.161 0.378", "O -1.242 -2.281 -1.243", "H -1.366 1.249 1.557", "H 0.877 -1.574 0.798", "H 1.485 2.175 -2.446", "H 0.465 -0.027 -2.946", "H -0.964 1.911 -2.348", "H 2.358 1.750 2.921", "H 3.664 1.543 0.836", "H 3.086 -0.488 2.125", "H -3.006 -1.782 1.078", "H -2.185 -1.705 -0.365", "H -2.033 -0.497 0.783", "H -1.340 -1.929 -2.143", "H -0.422 -1.836 -0.858"], "saddle 2": ["O 0.615 -1.297 0.252", "Si 0.033 -0.344 -0.997", "O 0.178 1.283 -0.693", "Ge -1.810 -1.118 -2.276", "Ge -2.373 0.026 1.205", "F 1.337 -0.495 -1.979", "O 2.831 -0.468 1.355", "O 2.612 1.865 0.559", "H -0.054 -1.396 0.957", "H -0.537 1.672 -0.161", "H -2.904 -0.037 -2.295", "H -2.370 -2.398 -1.632", "H -1.397 -1.432 -3.735", "H -3.912 -0.322 0.999", "H -2.338 -0.258 2.775", "H -2.572 1.606 1.334", "H 3.610 -0.896 0.954", "H 2.001 -0.890 0.946", "H 2.807 0.568 1.050", "H 2.506 2.506 1.281", "H 1.738 1.825 0.100"], "intermediate 2": ["O 1.216 -0.297 -1.158", "Si 1.120 -1.217 0.222", "O -0.201 -0.703 1.018", "Ge 3.071 -1.123 1.575", "Ge -2.953 -0.543 -0.723", "F 0.884 -2.742 -0.287", "O -0.399 2.150 1.066", "O -0.404 1.759 -1.417", "H 1.946 -0.420 -1.788", "H -0.444 2.023 -0.397", "H 3.253 0.315 2.089", "H 2.925 -2.084 2.767", "H 4.296 -1.526 0.736", "H -4.382 0.030 -0.311", "H -3.502 -1.564 -1.817", "H -2.683 0.629 -1.810", "H -0.367 1.205 1.330", "H -1.293 1.353 -1.620", "H -1.230 2.497 1.429", "H 0.252 0.992 -1.444", "H -1.107 -0.735 0.541"], "saddle 3": ["O -0.101 -1.167 -1.861", "Si 0.892 -0.305 -0.858", "O 0.155 -0.262 0.586", "Ge 1.494 1.837 -1.701", "Ge 0.227 2.375 2.218", "F 2.254 -1.190 -0.719", "O -2.113 -2.785 -0.881", "O -1.587 -1.865 1.394", "H 0.169 -1.318 -2.781", "H 0.182 0.715 1.207", "H 0.237 2.719 -1.800", "H 2.121 1.695 -3.100", "H 2.509 2.507 -0.759", "H -0.479 2.464 3.632", "H 1.630 2.982 2.625", "H -0.401 3.673 1.567", "H -0.832 -1.189 1.109", "H -1.901 -3.725 -1.003", "H -1.407 -2.288 -1.361", "H -1.190 -2.529 1.986", "H -1.860 -2.343 0.499"], "the products' complex": ["O -1.634 0.306 0.189", "Si -0.735 0.944 1.383", "O 0.410 -0.072 1.946", "Ge 0.110 3.074 0.745", "Ge 0.796 0.107 -2.443", "F -1.705 1.203 2.670", "O 1.048 -2.316 0.564", "O -1.641 -2.333 -0.129", "H -1.698 -0.687 0.077", "H 0.679 -0.879 1.437", "H 1.336 2.913 -0.171", "H 0.534 3.879 1.990", "H -0.964 3.880 -0.012", "H 1.824 0.085 -3.590", "H 1.537 0.042 -1.098", "H -0.140 -1.105 -2.577", "H 1.484 -3.024 1.065", "H -0.021 1.407 -2.517", "H 1.635 -2.128 -0.186", "H -0.699 -2.495 0.108", "H -2.156 -2.798 0.548"], "saddle 4": ["O -1.045 0.413 1.132", "Si 0.490 0.729 0.298", "O 0.679 -0.996 0.000", "Ge 0.397 1.214 -2.049", "Ge 2.423 0.968 1.707", "F 0.132 2.440 0.607", "O -2.615 -1.331 0.546", "O -1.178 -2.340 -1.388", "H -1.524 1.208 1.420", "H 0.862 -1.544 0.779", "H 0.657 0.007 -2.983", "H -0.992 1.784 -2.436", "H 1.421 2.307 -2.443", "H 2.080 1.663 3.049", "H 3.499 1.856 1.034", "H 3.120 -0.370 2.061", "H -2.698 -1.989 1.256", "H -2.182 -1.801 -0.238", "H -1.795 -0.446 0.878", "H -1.330 -1.911 -2.245", "H -0.402 -1.860 -0.985"], "intermediate 3": ["O -0.555 -1.326 2.650", "Si -0.822 -0.566 1.182", "O 1.328 -0.548 1.192", "Ge -0.677 1.825 1.088", "Ge -0.770 -1.952 -0.776", "F -2.528 -0.571 1.287", "O 2.351 0.436 -1.038", "O 0.231 1.254 -2.586", "H -1.373 -1.584 3.103", "H 1.720 -1.426 1.334", "H -1.340 2.426 2.351", "H 0.752 2.397 0.990", "H -1.475 2.359 -0.125", "H -1.496 -1.256 -1.953", "H 0.644 -2.329 -1.267", "H -1.539 -3.267 -0.503", "H -0.338 1.852 -2.075", "H 2.878 1.229 -0.856", "H 1.746 -0.185 0.352", "H 1.595 0.752 -1.594", "H -0.331 0.481 -2.756"], "saddle 5": ["O -1.846 0.908 -1.380", "Si -1.350 -0.038 -0.134", "O -0.005 -1.004 -0.521", "Ge -1.441 0.652 2.134", "Ge 0.906 2.413 -0.019", "F -2.479 -1.216 -0.277", "O -0.164 -3.241 -1.620", "O 2.347 -0.734 0.202", "H -1.304 1.709 -1.490", "H -0.115 -1.946 -0.986", "H -0.037 0.549 2.751", "H -1.929 2.108 2.192", "H -2.414 -0.241 2.942", "H 2.389 1.923 0.373", "H 0.883 3.602 1.041", "H 1.392 3.304 -1.252", "H -0.639 -3.887 -1.071", "H 2.959 -1.031 -0.492", "H -0.657 -3.206 -2.457", "H 2.490 0.235 0.284", "H 1.014 -0.859 -0.219"]}, "run_times": ["search by a learned potential (OrbMol-v2) plus a model of solvation, 3 runs (8 to 21 atoms): 92 to 1,388 s each on 16 vCPUs (AMD EPYC, Intel Xeon).", "convergence of saddles, with the descents to their ends, by B3LYP-D4 in C-PCM water, in PySCF, 8 runs (21 atoms): 398 to 847 s each on 8 vCPUs (AMD EPYC, Intel Xeon).", "relaxation of the lowest candidates by B3LYP-D4 in C-PCM water, in PySCF, 5 runs (21 atoms): 212 to 501 s each on 8 vCPUs (AMD EPYC, Intel Xeon).", "vibrations by B3LYP-D4 in C-PCM water, in PySCF, 11 runs (13 to 21 atoms): 135 to 576 s each on 16 vCPUs (AMD EPYC, Intel Xeon).", "def2-TZVPD single points in PySCF, in four functionals in SMD water, and in ωB97M-V also in C-PCM and a vacuum, 17 runs (2 to 21 atoms): 11 to 625 s each on 4 vCPUs (AMD EPYC).", "relaxation of the lowest candidates by B3LYP-D4 in C-PCM water, in PySCF, 5 runs (2 to 13 atoms): 12 to 197 s each on 4 vCPUs (AMD EPYC, Intel Xeon).", "vibrations by B3LYP-D4 in C-PCM water, in PySCF, 4 runs (2 to 10 atoms): 7 to 152 s each on 4 vCPUs (AMD EPYC, Intel Xeon).", "search by a learned potential (OrbMol-v2) plus a model of solvation, 3 runs (2 to 10 atoms): 11 to 236 s each on 4 vCPUs (AMD EPYC)."]}